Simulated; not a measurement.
{"formula": "HfZrSi", "space_group": "Fmmm", "property": "orbital make-up of the electronic states", "method": {"name": "r²SCAN, with Löwdin's projections of the states", "program": "our DFT code", "known_error": "In our tests on 61 crystals, our DFT code and VASP agreed within 0.05 eV on a centre and 1 point on a share nine times in ten, but another choice of orbitals often changes a share by 10 to 60% of itself, and typically moves a centre by 0.1 eV, or by 0.3 for an early metal's d and 0.7 for a metal's p."}, "notes": ["Our DFT code projects the states on free atoms' orbitals, made orthogonal by Löwdin's method, and our own script averages over energy, so counts and shares are approximate.", "A shell's centre is the mean energy of the middle 80% of its filled states, over all its element's atoms, and its marks are the means around their 10% and 90% points. Its count includes its share of the bonds, so a formally empty shell has one too.", "Energies are from the Fermi level, and states are counted down to −17 eV. A shell may have gaps between its marks, so its centre is a mean and needn't be a level. Weight in a distant band can pull a mark far out, and the centre too.", "Densities of states are of both spins, and are converged to about 5%, except beside narrow peaks and in dips. Those at the Fermi level are averaged over about 0.1 eV, so beside a steep edge they take in its tail.", "The rest of the states lies in shells that aren't named, such as most elements' outer s, or in no orbital, as between the atoms. Most metals' empty p shells aren't projected on, so their neighbours' counts and shares take in part of that weight.", "These states are calculated without spin–orbit coupling, which would split Hf 5d."], "values": {"filled_shells": {"Hf 5d": {"electrons_per_atom": 3.1, "centre_eV": -1.58, "lower_mark_eV": -5.0, "upper_mark_eV": -0.4}, "Zr 4d": {"electrons_per_atom": 3.1, "centre_eV": -1.55, "lower_mark_eV": -4.6, "upper_mark_eV": -0.5}, "Si 3p": {"electrons_per_atom": 3.0, "centre_eV": -3.08, "lower_mark_eV": -6.4, "upper_mark_eV": -1.1}}, "states_at_the_fermi_level_per_eV_per_atom": 0.43, "mean_states_per_eV_per_atom_in_ranges_from_the_fermi_level": {"−1.5 to 0 eV": 1.02, "−0.3 to 0 eV": 0.46, "0 to 0.3 eV": 0.35, "0 to 1.5 eV": 0.48}, "shares_at_the_fermi_level_percent": {"Hf 5d": 45, "Zr 4d": 37, "Si 3p": 7, "the rest": 11}, "states_at_the_fermi_level_per_eV_per_atom_of_its_element": {"Hf 5d": 0.58, "Zr 4d": 0.48, "Si 3p": 0.089}}, "structure": {"cell": {"a": 5.232, "b": 9.279, "c": 9.369}, "sites": [["Hf", "8i", 0, 0, 0.1579], ["Zr", "8h", 0, 0.3437, 0], ["Si", "8f", 0.25, 0.25, 0.25]], "relaxed_in": "r²SCAN", "starting_structure": "a calculated one from the Alexandria database"}, "ground_state": {"method": "r²SCAN", "program": "our DFT code", "energy_above_hull_meV_per_atom": 3, "magnetic_order": "none"}, "notes_on_the_results": {"notes": ["Within 1.5 eV of the Fermi level the density of states, per eV and atom and averaged over about 0.1 eV, is highest (1.55) at −0.85 eV. It stays above half of that from −1.58 to −0.38 eV, which reaches beyond those 1.5 eV. Within 1.5 eV of the Fermi level it is lowest (0.25) at +0.30 eV."]}, "run_times": {"this_property": ["Our DFT code, r²SCAN single point with density of states (6 atoms, 9×9×9 k-mesh, 16×16×16 k-mesh for the density of states): 19 s on 16 vCPUs (AMD EPYC)."]}}